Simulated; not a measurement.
{"formula": "SrZn2AlGe", "space_group": "Imm2", "property": "Bader charges", "method": {"name": "r²SCAN, with Bader's analysis of the density", "program": "our DFT code", "known_error": "In our tests on over 100 crystals, our DFT code's and VASP's mean charges of an element differed by 0.01 e in the median, and by about 0.3 e at most, in perchlorates, where our DFT code's match a calculation with all the electrons."}, "notes": ["Sites are numbered by element in the order of the structure's list, and are given only where an element's atoms differ by 0.05 e or more.", "A Bader charge is not an oxidation state: in a salt it's usually smaller, and in an alloy it also counts how the atoms share the space.", "Our own script averages the atoms' charges, and gives any maximum of the density on a bond between two like atoms of a non-metal or metalloid to those atoms.", "Electrons between the atoms, as in an electride, count as an atom's unless the density has a maximum there."], "structure": {"cell": {"a": 4.198, "b": 4.29, "c": 11.145}, "sites": [["Sr", "2a", 0, 0, 0], ["Zn", "2a", 0, 0, 0.3808], ["Zn", "2b", 0, 0.5, 0.7517], ["Al", "2b", 0, 0.5, 0.2513], ["Ge", "2a", 0, 0, 0.61]], "relaxed_in": "r²SCAN", "starting_structure": "a calculated one from the Alexandria database"}, "values": {"mean_charges_e": {"Sr": 1.35, "Zn": -0.43, "Al": 1.07, "Ge": -1.56}, "charges_of_unlike_sites_e": {"Zn1": -0.76, "Zn2": -0.11}, "mean_basin_volumes_Å3": {"Sr": 18.7, "Zn": 19.7, "Al": 13.4, "Ge": 28.8}}, "ground_state": {"method": "r²SCAN", "program": "our DFT code", "energy_above_hull_meV_per_atom": 11, "magnetic_order": "none"}, "run_times": {"this_property": ["Our DFT code, r²SCAN single point with Bader charges (5 atoms, 864 k-points): 24 s on 4 vCPUs (AMD EPYC)."]}}